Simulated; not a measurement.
{"formula": "Ge", "space_group": "Fd-3m", "property": "point defect", "of": {"defect": "interstitial W"}, "method": {"name": "DD-RSH-CAM supercell at one k-point, with the atoms relaxed from where r²SCAN left them after a search in PBEsol, and corrected for its size, with r²SCAN's changes of energy in a larger supercell of 128 atoms", "program": "VASP 6.6.1, with our DFT code for the band gap and the permittivities, our DFT code for the step to the valence-band top, and pydefect 0.10.1 for the correction", "known_error": "Only four levels of V to Ni in semiconductors were checked, which were 0.5 eV from measured ones on average and up to 1.2; those tests had no larger supercell, no relaxation in the hybrid and no 4d or 5d guest. This method failed a later check on impurities in Ge, which was that check's only host with a gap under 1 eV. It missed 3 of 7 measured levels, and we allowed at most a fifth. With each missed one put at a band edge, it was off by 30% of the gap on average, and a guess of mid-gap by 38%. That leaves out 23 more, which it hadn't settled or hadn't been run for. Any check of this hybrid's levels against measurement, here or in the notes, used r²SCAN's step from the supercell's highest filled level to the valence-band top. None was repeated with the hybrid's own step, which is used here. That step is calculated in our DFT code, and is taken to be the same in VASP."}, "notes": ["Each charge's spin was chosen at a k-point that splits degenerate levels, and in PBEsol unless another came close there, so a higher one may be the true one. Only its likeliest places were calculated, so a lower one may have been missed. Only the nearest neighbours are listed, so longer bonds may be left out.", "Spin–orbit coupling is left out, though it is strong in the 5d shell of W, so any level or spin that involves that shell is less sure."], "caution": "Some of these results are doubtful; see the notes after them.", "values": {"host_band_gap_eV": 0.69, "stable_charges": [2, 1, 0], "transition_levels": [{"charges": "+2/+1", "above_valence_band_eV": 0.03, "below_conduction_band_eV": 0.66}, {"charges": "+1/0", "above_valence_band_eV": 0.46, "below_conduction_band_eV": 0.23}], "capture_of_a_carrier": {"charge_before": 0, "captures": "hole", "zero_phonon_line_eV": 0.46, "relaxation_energy_eV": 0.51, "mean_phonon_energy_meV": null, "huang_rhys_factor": null, "classical_barrier_to_nonradiative_capture_eV": null, "emission_peak_if_radiative_eV": null, "emission_width_at_300_K_eV": null}}, "structure": {"origin_choice": 2, "cell": {"a": 5.673}, "sites": [["Ge", "8a", 0.125, 0.125, 0.125]], "relaxed_in": "r²SCAN", "starting_structure": "a measured one from the Crystallography Open Database"}, "ground_state": {"method": "r²SCAN", "program": "our DFT code", "energy_above_hull_meV_per_atom": 0, "magnetic_order": "none"}, "notes_on_the_results": {"notes": ["Charges from +4 to −4 were calculated, in a supercell of 54 atoms whose images lie 12.0 Å apart. There, at one mean-value k-point, away from Γ, VASP relaxed 23 defect structures with PBEsol, and then, with r²SCAN, the best at each charge that the defect held. A relaxation stops, often at its first step in the second functional, once it is predicted to gain under 4 meV more in the first or 8 meV in the second, and that gain is counted. One that runs out of steps may have up to 50 meV left. The size correction (after Kumagai and Oba) uses a static permittivity of 17.5. Across a direct gap of only 0.37 eV that permittivity may be too large, and so the correction too small.", "VASP then relaxed the perfect cell and nine of the defect's structures in DD-RSH-CAM, on the same lattice. The perfect cell's atoms hardly moved. The valence-band top is the perfect cell's highest level, moved by DD-RSH-CAM's own step from its k-point to the true top, and the gap of 0.7 eV is DD-RSH-CAM's by our DFT code. The step from the perfect cell's highest filled level to the valence-band top is 0.26 eV, by two DD-RSH-CAM runs in our DFT code on r²SCAN's structures: the perfect supercell at its one k-point, and the crystal's own cell on a k-mesh. Having only one k-point shifts that level, usually downwards through the exact exchange, and counting the step from it cancels that error. DD-RSH-CAM's share of exact exchange falls from 100% at short range to 6% at long range, which is the inverse of the crystal's electronic permittivity, and is half way between at 0.4 Å.", "With r²SCAN, VASP also relaxed the states that are stable or nearly so in a larger supercell, of 128 atoms whose images lie 16.0 Å apart, and corrected them likewise. That changed their energies by +0.03 eV at +2, +0.08 eV at +1 and +0.22 eV at 0. DD-RSH-CAM wasn't run in that cell, and its energies at those charges are given the same changes. A still larger cell might move a level by up to as much again, either way.", "As the Fermi level rises through the gap, the defect's charge goes from +2 to +1, then 0. (+2/+1) lies 0.03 eV above the valence-band top and 0.66 eV below the conduction-band bottom. (+1/0) lies 0.46 eV above the valence-band top and 0.23 eV below the conduction-band bottom. No negative state was found to be stable in the gap (though the crossing (0/−1) lies only 0.44 eV inside the conduction band).", "Counting from the valence-band top, the study from r²SCAN's energies, in HSE06's gap of 0.8 eV, has (+1/0) at 0.36 eV. That puts (+1/0) 0.40 eV below HSE06's conduction-band bottom.", "At a charge of +2, with two unpaired electrons and 67% of the atoms' spin on one W, it has 10 Ge at 2.49 to 2.96 Å. At a charge of +1, with one unpaired electron and 68% of the atoms' spin on one W, it has 10 Ge at 2.46 to 2.93 Å. At a charge of 0, it has 9 Ge at 2.43 to 2.95 Å, and 2 Ge atoms have moved 0.7 to 0.8 Å away from it.", "At a charge of −2 it can rearrange, but the best such structure that was found misses being stable by 0.58 eV where it comes nearest: it has 9 Ge at 2.48 to 2.98 Å, and one Ge atom has moved 1.3 Å off its site.", "The defect's own relaxation in DD-RSH-CAM gained 0.01 eV at +4, 0.00 eV at +3, 0.00 eV at +2, 0.01 eV at +1, 0.02 eV at 0, 0.06 eV at −1, 0.05 eV at −2, 0.02 eV at −3 and 0.03 eV at −4.", "At a charge of 0 the defect can capture a hole from the valence-band top, which frees 0.46 eV. The atoms then move, and give 0.51 eV to phonons, which is more than that, so it gives off no light. By the forces that set off that motion, the phonons' mean energy is 13 meV, and so the Huang–Rhys factor is 39. The two states' parabolas cross 0.00 eV up, which is the classical barrier to capture without light. Any error in DD-RSH-CAM's gap passes into these energies. The atoms' path between the two charges isn't known, so the phonons' energy, the Huang–Rhys factor and the barrier can't be trusted. This isn't the light of a transition within W's own d or f shells, which wasn't calculated. This hybrid's light wasn't checked against measurement.", "Where W has a partly filled d or f shell, its levels are less sure, since its starting structures and spins come from semilocal functionals, and a hybrid too can misplace such a shell. That near the valence-band top, and at so high a charge, (+2/+1) may not lie in the gap at all, given the error of the correction for the cell's size.", "The functionals r²SCAN, HSE06 and DD-RSH-CAM agree that this defect can turn positive (a donor level), but not on its charges: in r²SCAN it is stable at a charge of +1 and 0; in HSE06 and DD-RSH-CAM at +2, +1 and 0. A level counts here however deep it is, and needn't dope the crystal. Of the levels that can be compared, (+1/0) differs most: r²SCAN, HSE06 and DD-RSH-CAM put it 47%, 53% and 67% of the way up their gaps, and differ by 20% of the gap. These results aren't independent: each hybrid starts from r²SCAN's structures and spins and tries no other charge, and r²SCAN takes HSE06's band edges.", "The remaining notes are on the crystal's structure and ground state.", "In r²SCAN, a gap as narrow as this crystal's is often half the real one, or less."]}, "run_times": {"this_property": ["Our DFT code, r²SCAN DFPT permittivity and Born charges with their ground state (2 atoms, 9×9×9 k-mesh, further k-points of its own for the field's response): 17 s on 4 vCPUs (Intel Xeon).", "Our DFT code, RPA@r²SCAN dielectric matrix at one q-point with its ground state (2 atoms, 2×2×2 k-mesh, 410 empty bands, 150 eV screening cutoff): 4 s on 4 vCPUs (Intel Xeon).", "Our DFT code, DD-RSH-CAM single point (2 atoms, 7×7×7 k-mesh): 5 s on 16 vCPUs (AMD EPYC).", "Our DFT code, DD-RSH-CAM's screened stand-in single point with band energies (2 atoms, 7×7×7 k-mesh, bands at 3 k-points): 13 s on 16 vCPUs (AMD EPYC).", "Our DFT code, r²SCAN single point (2 atoms, 6×6×6 k-mesh): 4 s on 4 vCPUs (Intel Xeon).", "Our DFT code, HSE06 single point with band energies (2 atoms, 7×7×7 k-mesh, bands at 3 k-points): 10 s on 16 vCPUs (AMD EPYC).", "Our DFT code, r²SCAN single point with band energies (2 atoms, 7×7×7 k-mesh, bands at 4 k-points): 5 s on 4 vCPUs (Intel Xeon).", "Our DFT code, r²SCAN DFPT Γ-point phonons, permittivity and Born charges with their ground state (2 atoms, 9×9×9 k-mesh, further k-points of its own for the field's response): 20 s on 4 vCPUs (Intel Xeon).", "pydefect, finite-size charge corrections, 41 runs: 2 to 3 s each on 4 vCPUs, summing to 87 s.", "Our DFT code, DD-RSH-CAM single point of the perfect supercell for the step to the valence-band top (54 atoms, 1 k-point): 64 s on 16 vCPUs (Intel Xeon).", "Our DFT code, DD-RSH-CAM single point with band edges for the step to the valence-band top (2 atoms, 576 k-points): 32 s on 16 vCPUs (Intel Xeon).", "Its runs, timed or not, include those on the perfect crystal, and the semilocal search for the defect's structures."]}}